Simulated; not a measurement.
{"formula": "Bi3GaS6", "space_group": "Cmc2_1", "property": "point defect", "of": {"defect": "Pb on Bi's site", "site": ["Bi", "8b", 0.1861, 0.3959, 0.0706]}, "method": {"name": "HSE06 supercell at one k-point, with the atoms held where r²SCAN+rVV10 left them after a search in PBEsol, and corrected for its size", "program": "VASP 6.6.1, with our DFT code for the band gap and the permittivities, and pydefect 0.10.1 for the correction"}, "notes": ["Charges from +3 to −1 were calculated, in a supercell of 60 atoms whose images lie 10.9 Å apart. There, at one mean-value k-point, away from Γ, VASP relaxed 17 defect structures with PBEsol, and then, with r²SCAN+rVV10, the best at each charge that the defect held. A relaxation stops, often at its first step in the second functional, once it is predicted to gain under 4 meV more in the first or 8 meV in the second, and that gain is counted. One that runs out of steps may have up to 50 meV left. The size correction (after Kumagai and Oba) uses a static permittivity of 40 to 90 by axis. Of two sites it is on the one that is lowest at a charge of −1, by 0.18 eV in PBEsol. Its other charges were started only there, and on another site its levels may differ.", "Spin–orbit coupling is left out, and could move a level in the 6p shell of Pb by half an eV or more, though hardly one in its 6s shell.", "This Pb has no valence electron left to give once the defect's charge is +1, so at +3 the further holes are on the host's atoms. Only the nearest neighbours are listed, so longer bonds may be left out.", "The remaining notes are on the crystal's structure and ground state.", "Without spin–orbit coupling, the gap in r²SCAN+rVV10 of a compound of Pb, Bi or Po can be far wider than the real one, as it is in PbTe and Bi₂Te₃.", "With spin–orbit coupling a gap in r²SCAN+rVV10 is usually too narrow, so it needn't be nearer the real one than the gap without."], "values": {"host_band_gap_eV": 2.14, "stable_charges": [3, 1, -1], "transition_levels": [{"charges": "+3/+1", "above_valence_band_eV": 0.54, "below_conduction_band_eV": 1.6}, {"charges": "+1/-1", "above_valence_band_eV": 0.99, "below_conduction_band_eV": 1.15}]}, "structure": {"cell": {"a": 10.984, "b": 13.597, "c": 6.538}, "sites": [["Bi", "4a", 0, 0.1019, 0], ["Bi", "8b", 0.1861, 0.3959, 0.0706], ["Ga", "4a", 0, 0.3022, 0.6146], ["S", "4a", 0, 0.2798, 0.2744], ["S", "4a", 0, 0.4553, 0.7572], ["S", "8b", 0.1608, 0.028, 0.2877], ["S", "8b", 0.1639, 0.2353, 0.7826]], "relaxed_in": "r²SCAN+rVV10", "starting_structure": "a calculated one from the Alexandria database"}, "ground_state": {"method": "r²SCAN+rVV10", "program": "our DFT code", "energy_above_hull_meV_per_atom": 34, "magnetic_order": "none"}, "notes_on_the_results": {"notes": ["VASP then ran HSE06 on five of the defect's structures and on the perfect cell, with the atoms held. Those are the states that were stable in r²SCAN or might become so, and the hybrid hasn't tested any other charge. The valence-band top is the perfect cell's highest level, moved by r²SCAN's step from its k-point to the true top, and the gap of 2.1 eV is HSE06's by our DFT code. These values leave out spin–orbit coupling, which narrows the ground state's gap by 0.51 eV.", "As the Fermi level rises through the gap, the defect's charge goes from +3 to +1, then −1. (+3/+1) lies 0.54 eV above the valence-band top and 1.60 eV below the conduction-band bottom. It takes more than one electron at once (negative U), and there the charge +2 lies 0.21 eV higher. (+1/−1) lies 0.99 eV above the valence-band top and 1.15 eV below the conduction-band bottom. It takes more than one electron at once (negative U), and there the charge 0 lies 0.66 eV higher.", "Counting from the valence-band top, the study from r²SCAN+rVV10's energies, in the same gap, has (+3/+1) at 0.54 eV; (+1/−1) at 0.88 eV.", "At a charge of −1, it has 7 S at 2.82 to 3.11 Å, where Bi had 7 S at 2.71 to 3.12 Å. At a charge of +1, it has 7 S at 2.85 to 3.27 Å, where Bi had 7 S at 2.71 to 3.12 Å, and 2 S atoms have moved 0.6 to 0.7 Å off their sites, and two S have formed a bond of 2.11 Å. At a charge of +3, it has 5 S at 2.57 to 2.98 Å, where Bi had 7 S at 2.71 to 3.12 Å (of which 2 S are now 3.50 to 3.57 Å away), and lies 0.6 Å off the site, and one S atom has moved 1.7 Å off its site, and two S have formed a bond of 1.99 Å."], "on_the_method": {"known_error": "Only two deep acceptors' levels were checked, which were 0.06 and 0.13 eV deeper than measured."}}, "run_times": {"this_property": ["Our DFT code, r²SCAN single point, 2 runs (20 atoms): 16 s (24 k-points) and 53 s (90 k-points) on 4 vCPUs (AMD EPYC).", "Our DFT code, r²SCAN single point with band energies, 2 runs (20 atoms, 24 k-points): 20 s (bands at 36 k-points) and 21 s (bands at 50 k-points) on 16 vCPUs (AMD EPYC).", "Our DFT code, r²SCAN single point with band energies (20 atoms, 24 k-points, bands at 7 k-points): 23 s on 4 vCPUs (AMD EPYC).", "Our DFT code, HSE06 single point with band energies (20 atoms, 36 k-points, bands at 6 k-points): 2.6 min on 32 vCPUs (Intel Xeon).", "Our DFT code, r²SCAN single point with band energies (20 atoms, 54 k-points, bands at 4 k-points): 37 s on 4 vCPUs (Intel Xeon).", "Our DFT code, r²SCAN DFPT Γ-point phonons, permittivity and Born charges with their ground state (20 atoms, 36 k-points, further k-points of its own for the field's response): 2.5 min on 16 vCPUs (Intel Xeon).", "Our DFT code, r²SCAN DFPT Γ-point phonons with their ground state (20 atoms, 120 k-points): 8.0 min on 16 vCPUs (Intel Xeon).", "pydefect, finite-size charge corrections, 24 runs: 2 to 4 s each on 4 vCPUs, summing to 56 s.", "Its runs, timed or not, include those on the perfect crystal, and the semilocal search for the defect's structures."]}}